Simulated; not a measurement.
{"formula": "Ga2SbAs", "space_group": "P-4m2", "property": "point defect", "of": {"defect": "As on Ga's site"}, "method": {"name": "HSE06 supercell at one k-point, with the atoms held where r²SCAN+rVV10 left them after a search in PBEsol, and corrected for its size", "program": "VASP 6.6.1, with our DFT code for the band gap and the permittivities, our DFT code for the step to the valence-band top, and pydefect 0.10.1 for the correction", "known_error": "This sort of defect wasn't checked systematically, but donors' levels deeper than 0.1 eV were 0.3 eV from measured ones on average, and anion vacancies' 0.5 eV. Any check of this hybrid's levels against measurement, here or in the notes, used r²SCAN's step from the supercell's highest filled level to the valence-band top. None was repeated with the hybrid's own step, which is used here. That step is calculated in our DFT code, and is taken to be the same in VASP."}, "notes": ["Only the nearest neighbours are listed, so longer bonds may be left out.", "The remaining notes are on the crystal's structure and ground state.", "The ground state's two gaps alone don't show whether spin–orbit coupling has inverted the bands.", "With spin–orbit coupling a gap in r²SCAN+rVV10 is usually too narrow, unless the bands are inverted, so it needn't be nearer the real one than the gap without."], "caution": "Some of these results are doubtful; see the notes after them.", "structure": {"cell": {"a": 4.157, "c": 5.88}, "sites": [["Ga", "2g", 0, 0.5, 0.2672], ["Sb", "1a", 0, 0, 0], ["As", "1c", 0.5, 0.5, 0.5]], "relaxed_in": "r²SCAN+rVV10", "starting_structure": "an ordered model of a disordered alloy, made by putting other elements into a structure from the Materials Project or the Crystallography Open Database and relaxing it with the learned potential PET-OMat"}, "values": {"host_band_gap_eV": 0.66, "stable_charges": [2, 1, 0], "further_charges_may_be_stable": true, "transition_levels": [{"charges": "+2/+1", "above_valence_band_eV": 0.09, "below_conduction_band_eV": 0.57}, {"charges": "+1/0", "above_valence_band_eV": 0.39, "below_conduction_band_eV": 0.27}]}, "ground_state": {"method": "r²SCAN+rVV10", "program": "our DFT code", "energy_above_hull_meV_per_atom": 35, "magnetic_order": "none"}, "notes_on_the_results": {"notes": ["Charges from +2 to 0 were calculated, in a supercell of 48 atoms whose images lie 11.0 Å apart. There, at one mean-value k-point, away from Γ, VASP relaxed nine defect structures with PBEsol, and then, with r²SCAN+rVV10, the best at each charge that the defect held. A relaxation stops, often at its first step in the second functional, once it is predicted to gain under 4 meV more in the first or 8 meV in the second, and that gain is counted. One that runs out of steps may have up to 50 meV left. The size correction (after Kumagai and Oba) uses a static permittivity of 15.9. Across a direct gap of only 0.32 eV that permittivity may be too large, and so the correction too small.", "VASP then ran HSE06 on three of the defect's structures and on the perfect cell, with the atoms held. Those are the states that were stable in r²SCAN or might become so, and the hybrid hasn't tested any other charge. The valence-band top is the perfect cell's highest level, moved by HSE06's own step from its k-point to the true top, and the gap of 0.7 eV is HSE06's by our DFT code. These values leave out spin–orbit coupling, which narrows the ground state's gap by 0.18 eV. The step from the perfect cell's highest filled level to the valence-band top is 0.56 eV, by two HSE06 runs in our DFT code on r²SCAN+rVV10's structures: the perfect supercell at its one k-point, and the crystal's own cell on a k-mesh. Having only one k-point shifts that level, usually downwards through the exact exchange, and counting the step from it cancels that error.", "As the Fermi level rises through the gap, the defect's charge goes from +2 to +1, then 0. (+2/+1) lies 0.09 eV above the valence-band top and 0.57 eV below the conduction-band bottom. (+1/0) lies 0.39 eV above the valence-band top and 0.27 eV below the conduction-band bottom. No negative state was found to be stable in the gap.", "Counting from the valence-band top, the study from r²SCAN+rVV10's energies, in the same gap, has (+1/0) at 0.27 eV.", "At a charge of +2, it has 2 As at 2.53 Å and 2 Sb at 2.65 Å, where Ga had 2 As at 2.49 Å and 2 Sb at 2.61 Å. At a charge of +1, with one unpaired electron and 57% of the atoms' spin on three As, it has 2 As at 2.60 Å and 2 Sb at 2.67 Å, where Ga had 2 As at 2.49 Å and 2 Sb at 2.61 Å. At a charge of 0, it has 2 As at 2.66 Å and 2 Sb at 2.68 Å, where Ga had 2 As at 2.49 Å and 2 Sb at 2.61 Å.", "No run was made at a negative charge, since the search stops where PBEsol shows no level of the defect's own for more electrons, so such a state isn't ruled out. That near the valence-band top, and at so high a charge, (+2/+1) may not lie in the gap at all, given the error of the correction for the cell's size. Not every starting structure settled in the search for a distortion that traps an electron at a charge of +2, so a lower state at a charge of +1 may have been missed.", "The remaining notes are on the crystal's structure and ground state.", "In r²SCAN+rVV10, a gap as narrow as this crystal's is often half the real one, or less."]}, "run_times": {"this_property": ["Our DFT code, r²SCAN single point, 2 runs (4 atoms): 5 s (96 k-points) and 7 s (392 k-points) on 4 vCPUs (AMD EPYC).", "Our DFT code, r²SCAN single point with band energies, 4 runs (4 atoms): from 7 s (216 k-points, bands at 13 k-points) to 9 s (216 k-points, bands at 138 k-points) on 4 vCPUs (AMD EPYC), summing to 30 s.", "Our DFT code, HSE06 single point with band energies (4 atoms, 245 k-points, bands at 3 k-points): 44 s on 16 vCPUs (AMD EPYC).", "Our DFT code, r²SCAN DFPT Γ-point phonons, permittivity and Born charges with their ground state (4 atoms, 392 k-points, 4,400-point k-mesh for the density and further k-points of its own for the field's response): 47 s on 16 vCPUs (AMD EPYC).", "pydefect, finite-size charge corrections, 8 runs: 2 to 3 s each on 4 vCPUs (AMD EPYC), summing to 19 s.", "Our DFT code, HSE06 single point of the perfect supercell for the step to the valence-band top (48 atoms, 1 k-point): 13 s on 16 vCPUs (Intel Xeon).", "Our DFT code, HSE06 single point with band edges for the step to the valence-band top (4 atoms, 180 k-points): 7 s on 16 vCPUs (Intel Xeon).", "Its runs, timed or not, include those on the perfect crystal, and the semilocal search for the defect's structures."]}}